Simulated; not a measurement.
{"material": "amorphous SiO₂/largely crystalline HfO₂ with an oxide layer of 75% Sr and 25% Lu", "family": "dipole layers between amorphous silica and largely crystalline hafnia", "design": {"dopant": "Sr", "codopant": "Lu", "share": 25}, "added_cations_1e14_per_cm2": {"Lu": 1.81, "Sr": 5.44}, "method": "Learned potentials made this structure. NEP89 quenched the two films, and PET-MAD relaxed them, and then, with every mass set to 25 u, melted the middle of the stack at 5000 K, held it at 3200 K for 4.5 ps, cooled it to 1400 K in 9 ps and then to 100 K, and relaxed it. r²SCAN at 500 eV (PAW, Γ point, dipole correction) then relaxed it for up to 12 steps, towards 0.12 eV/Å. Atoms tagged 0 stayed where the potentials put them, and those tagged 2 moved as one body. The undoped stacks' and crystalline oxides' values were calculated beforehand in the DFT code, with the same PAW files. A threshold shift is the vacuum step of a blank, which is the same stack with a layer of HfO₂, less this stack's.", "check_against_measurements": "This method missed its check: for six elements, differences between mean shifts were 0.32 V off, where 0.25 was allowed and predicting no change gives 0.44. That supports a large change's direction, and not its size. The other quantities are unchecked. No measured shift was compared for Lu. Measured with Sr alone, in other stacks: the most negative of five caps of unknown dose (Kirsch et al., Applied Physics Letters, 2008), whose shifts were 0.25 to 0.6 V in size (Sivasubramani et al., VLSI Symposium 2007).", "limits": "There is no silicon channel, gate metal or fixed charge, and the layer was put at the interface by hand. The potentials have no explicit long-range electrostatics. PET-MAD's energies favour large dipoles more than r²SCAN's do, so it probably exaggerates differences between layers. The slab's free faces can set its gap. The melt's height is fixed by an assumed volume for each oxide, which the added thickness mostly repeats.", "note": "This is one small glass. Its step scatters from glass to glass by 0.6 to 1.2 V, depending on the layer, so only the mean of many is a prediction. A state's shares are as the DFT code divides it among the atoms, and another division would give other shares.", "zero_of_the_shifts": "The blank only adds HfO₂ to HfO₂, which should shift nothing, yet its vacuum step lies 0.26 ± 0.05 V from that of the stack with no layer, for an unknown cause. So the zero of these shifts is unsure by about that much, and those from the blank were mostly more negative than the measured ones.", "threshold_shift_of_all_cells_V": {"mean": -1.041, "standard_error": 0.085, "cells": 128, "mean_from_the_stack_with_no_layer": -0.776}, "r2SCAN": {"vacuum_step_hafnia_less_silica_eV": 0.348, "slab_gap_eV": 2.328, "highest_filled_state_shares": {"O": 0.95, "Si": 0.0, "Hf": 0.04, "Sr": 0.0, "Lu": 0.0}, "lowest_empty_state_shares": {"O": 0.57, "Si": 0.35, "Hf": 0.01, "Sr": 0.08, "Lu": 0.0}, "threshold_shift_V": -1.355, "largest_force_left_eV_per_angstrom": 0.333, "dopants": {"Lu": {"effective_coordination_number": 6.29, "oxygen_bond_angstrom": 2.216, "share_of_its_oxygens_on_Si": 0.0, "share_of_its_oxygens_on_Hf": 1.0}, "Sr": {"effective_coordination_number": 4.66, "oxygen_bond_angstrom": 2.485, "share_of_its_oxygens_on_Si": 0.42, "share_of_its_oxygens_on_Hf": 0.67}}, "Si_O_Si_bridges": 43, "oxygens_on_one_Si": 9, "O_O_bonds": 0}, "structure_from_the_learned_potentials": {"cell_angstrom": [10.5, 10.5, 29.0], "elements": "O Si O Si O O O O O O Si O Si O O O O Si O Si O O O Si O O Si O O O O Si Si Si O O Si O Si O O O O O O O Si Si Si O Si O Si Si O Si O O O O Si O Si Si O O O O O O Si O O Hf O O Hf Hf Hf Hf O Hf O O Hf O Hf Hf Hf Hf O Hf O O O Hf O O Hf Hf O O O O O O O O O O O Hf Hf O O O O O Hf O Hf Hf O Hf Hf O O O Hf O O O O O O O Hf O O O O O O O O Sr O Sr O Sr Sr O O O O Lu Sr O Sr O Lu", "tags": "01110011101001001010010001100110000011100011000111010000011110111111101121121222211212222111122112211222212212121121222121121112222112111112121111111111111111111", "positions_angstrom": [[3.092, 1.121, 7.531], [8.202, 8.389, 10.509], [7.484, 4.118, 10.302], [5.768, 1.589, 10.866], [2.183, 6.984, 5.739], [3.866, 6.94, 7.78], [1.464, 2.183, 9.533], [9.62, 8.332, 9.632], [3.992, 8.422, 10.493], [9.058, 6.115, 8.449], [3.408, 9.869, 10.564], [5.565, 9.463, 7.372], [1.804, 0.98, 8.496], [0.264, 6.228, 10.564], [3.583, 2.873, 5.717], [0.832, 9.074, 6.378], [6.98, 1.597, 9.809], [8.568, 6.41, 6.938], [2.251, 10.245, 9.465], [7.041, 9.083, 7.934], [3.903, 4.361, 8.014], [7.811, 7.043, 11.22], [1.005, 6.893, 8.051], [4.42, 4.039, 6.499], [9.868, 6.897, 6.049], [6.536, 1.406, 12.387], [1.398, 0.07, 12.827], [9.535, 0.22, 5.37], [8.294, 2.97, 7.999], [0.216, 9.46, 12.774], [4.627, 0.532, 10.602], [8.001, 0.454, 5.903], [0.483, 0.132, 6.105], [3.167, 1.306, 5.926], [6.786, 10.088, 5.165], [8.024, 4.979, 6.316], [2.117, 5.333, 13.88], [5.164, 3.11, 10.996], [7.957, 1.629, 13.116], [7.524, 7.674, 7.18], [7.779, 2.079, 5.724], [0.487, 0.898, 7.551], [7.046, 8.955, 9.519], [0.866, 3.904, 11.285], [7.997, 10.326, 7.432], [5.934, 3.531, 6.706], [3.774, 6.914, 6.136], [8.091, 2.776, 9.576], [0.518, 2.404, 10.814], [2.712, 10.078, 12.043], [7.532, 3.424, 6.648], [2.616, 5.55, 9.768], [3.947, 5.738, 8.887], [5.308, 9.598, 5.775], [4.627, 8.132, 5.424], [0.841, 7.464, 6.527], [4.285, 0.281, 5.358], [1.789, 0.264, 14.36], [2.402, 5.706, 12.246], [8.771, 8.191, 14.037], [9.127, 9.384, 13.064], [4.343, 5.45, 5.672], [10.279, 6.922, 9.162], [6.017, 4.563, 10.878], [9.423, 2.346, 10.416], [0.514, 5.393, 14.081], [0.77, 1.414, 12.073], [5.216, 5.638, 9.928], [8.366, 9.568, 11.644], [1.712, 0.873, 5.293], [1.564, 5.32, 10.931], [8.359, 3.054, 13.576], [3.74, 3.242, 21.829], [9.135, 6.766, 19.622], [2.574, 5.037, 20.204], [8.94, 8.488, 23.783], [2.944, 0.136, 16.01], [10.237, 3.237, 23.411], [2.326, 8.489, 22.31], [4.989, 3.237, 23.413], [6.461, 10.237, 22.021], [6.62, 1.403, 18.495], [7.908, 2.939, 17.984], [8.989, 6.736, 21.825], [1.403, 8.518, 18.512], [8.94, 1.49, 23.783], [10.237, 6.736, 23.411], [10.238, 10.236, 23.412], [7.574, 1.487, 22.308], [3.543, 6.606, 16.418], [2.586, 8.601, 20.14], [4.119, 3.239, 19.796], [7.787, 1.523, 20.156], [8.989, 10.236, 21.826], [3.691, 8.49, 23.786], [3.591, 3.264, 16.527], [0.239, 6.846, 17.89], [3.691, 4.994, 23.787], [2.325, 4.99, 22.312], [4.095, 6.716, 19.772], [6.052, 5.108, 12.378], [0.881, 4.988, 23.833], [3.691, 1.49, 23.786], [8.941, 4.989, 23.784], [1.212, 6.739, 22.022], [4.785, 4.775, 15.913], [8.991, 3.238, 21.825], [6.134, 8.486, 23.831], [5.296, 10.328, 18.079], [6.462, 3.237, 22.022], [7.831, 8.413, 20.176], [4.988, 10.236, 23.412], [1.303, 1.542, 18.526], [0.254, 10.147, 17.896], [6.133, 1.487, 23.834], [8.043, 7.048, 17.892], [1.212, 3.238, 22.024], [1.212, 10.239, 22.023], [7.575, 4.987, 22.308], [2.793, 8.558, 16.283], [2.324, 1.489, 22.312], [1.332, 5.06, 18.524], [2.679, 6.753, 18.32], [7.574, 8.488, 22.308], [4.037, 10.277, 19.714], [5.094, 4.996, 19.675], [2.592, 1.457, 20.167], [3.74, 10.239, 21.828], [4.988, 6.737, 23.411], [6.461, 6.737, 22.021], [3.74, 6.74, 21.827], [7.874, 4.999, 20.082], [10.424, 8.395, 19.858], [0.883, 8.488, 23.835], [10.326, 5.054, 19.834], [1.884, 1.803, 16.495], [9.118, 3.301, 19.594], [5.184, 1.498, 20.04], [0.156, 3.36, 17.962], [0.883, 1.487, 23.835], [2.205, 4.964, 16.56], [6.133, 4.986, 23.833], [2.697, 10.417, 18.13], [10.329, 1.602, 19.832], [2.666, 3.818, 14.207], [4.541, 7.113, 12.276], [7.859, 10.262, 17.954], [0.305, 3.329, 15.449], [5.108, 7.016, 17.65], [9.334, 8.5, 16.433], [8.886, 5.727, 12.774], [4.285, 1.562, 15.487], [2.667, 3.283, 18.394], [5.08, 8.469, 19.981], [3.166, 6.496, 14.387], [6.527, 8.55, 18.445], [6.587, 4.984, 17.747], [8.684, 0.379, 13.763], [4.97, 3.352, 13.734], [5.109, 2.846, 17.879], [9.232, 10.223, 19.673]]}, "structure_after_r2SCAN": {"cell_angstrom": [10.5, 10.5, 29.0], "elements": "O Si O Si O O O O O O Si O Si O O O O Si O Si O O O Si O O Si O O O O Si Si Si O O Si O Si O O O O O O O Si Si Si O Si O Si Si O Si O O O O Si O Si Si O O O O O O Si O O Hf O O Hf Hf Hf Hf O Hf O O Hf O Hf Hf Hf Hf O Hf O O O Hf O O Hf Hf O O O O O O O O O O O Hf Hf O O O O O Hf O Hf Hf O Hf Hf O O O Hf O O O O O O O Hf O O O O O O O O Sr O Sr O Sr Sr O O O O Lu Sr O Sr O Lu", "tags": "01110011101001001010010001100110000011100011000111010000011110111111101121121222211212222111122112211222212212121121222121121112222112111112121111111111111111111", "positions_angstrom": [[3.092, 1.121, 7.531], [8.337, 8.518, 10.476], [7.454, 4.232, 10.314], [5.667, 1.8, 10.877], [2.183, 6.984, 5.739], [3.866, 6.94, 7.78], [1.45, 2.221, 9.477], [9.697, 8.405, 9.521], [4.066, 8.613, 10.59], [9.058, 6.115, 8.449], [3.363, 10.004, 10.654], [5.565, 9.463, 7.372], [1.804, 0.98, 8.496], [0.279, 6.252, 10.521], [3.583, 2.873, 5.717], [0.832, 9.074, 6.378], [6.924, 1.732, 9.869], [8.568, 6.41, 6.938], [2.233, 10.28, 9.498], [7.041, 9.083, 7.934], [3.903, 4.361, 8.014], [7.994, 7.172, 11.195], [1.005, 6.893, 8.051], [4.42, 4.039, 6.499], [9.868, 6.897, 6.049], [6.371, 1.658, 12.427], [1.414, 0.312, 12.974], [9.535, 0.22, 5.37], [8.294, 2.97, 7.999], [0.187, 9.753, 13.255], [4.476, 0.776, 10.689], [8.001, 0.454, 5.903], [0.483, 0.132, 6.105], [3.167, 1.306, 5.926], [6.786, 10.088, 5.165], [8.024, 4.979, 6.316], [1.731, 5.828, 13.943], [5.09, 3.335, 10.938], [7.736, 1.917, 13.228], [7.524, 7.674, 7.18], [7.779, 2.079, 5.724], [0.487, 0.898, 7.551], [7.115, 9.018, 9.519], [1.006, 3.922, 11.29], [7.997, 10.326, 7.432], [5.934, 3.531, 6.706], [3.774, 6.914, 6.136], [8.066, 2.886, 9.598], [0.523, 2.481, 10.77], [2.597, 10.103, 12.106], [7.532, 3.424, 6.648], [2.701, 5.574, 9.869], [3.947, 5.738, 8.887], [5.308, 9.598, 5.775], [4.627, 8.132, 5.424], [0.841, 7.464, 6.527], [4.285, 0.281, 5.358], [1.978, 0.899, 14.331], [2.286, 5.89, 12.318], [8.466, 8.512, 14.036], [9.076, 9.642, 13.104], [4.343, 5.45, 5.672], [10.277, 6.936, 9.152], [5.998, 4.766, 10.849], [9.43, 2.508, 10.384], [0.131, 5.713, 13.944], [0.719, 1.455, 11.99], [5.31, 5.757, 9.766], [8.612, 9.733, 11.552], [1.712, 0.873, 5.293], [1.564, 5.394, 10.973], [8.177, 3.316, 13.71], [3.131, 4.081, 21.736], [8.515, 7.564, 19.558], [1.938, 5.979, 20.046], [8.332, 9.327, 23.691], [3.075, 0.824, 16.169], [9.628, 4.076, 23.319], [1.717, 9.329, 22.218], [4.38, 4.077, 23.321], [5.852, 11.077, 21.929], [6.054, 2.264, 18.375], [7.386, 3.744, 17.891], [8.381, 7.576, 21.733], [0.716, 9.311, 18.58], [8.331, 2.329, 23.691], [9.628, 7.576, 23.319], [9.63, 11.076, 23.32], [6.966, 2.327, 22.215], [3.19, 7.416, 16.319], [1.991, 9.366, 20.116], [3.577, 4.058, 19.724], [7.201, 2.362, 20.047], [8.38, 11.076, 21.734], [3.083, 9.33, 23.694], [3.144, 4.108, 16.436], [-0.369, 7.71, 17.814], [3.082, 5.833, 23.695], [1.716, 5.83, 22.219], [3.478, 7.555, 19.661], [5.904, 5.368, 12.333], [0.273, 5.827, 23.741], [3.082, 2.33, 23.694], [8.332, 5.828, 23.692], [0.603, 7.579, 21.93], [4.358, 5.708, 15.842], [8.382, 4.077, 21.733], [5.525, 9.326, 23.739], [4.586, 11.241, 17.787], [5.854, 4.076, 21.93], [7.204, 9.25, 20.064], [4.38, 11.076, 23.32], [0.783, 2.31, 18.392], [-0.375, 10.946, 17.858], [5.524, 2.326, 23.742], [7.451, 7.897, 17.807], [0.603, 4.077, 21.932], [0.603, 11.079, 21.931], [6.967, 5.827, 22.216], [3.355, 9.367, 15.815], [1.715, 2.328, 22.22], [0.797, 5.872, 18.335], [2.106, 7.713, 18.085], [6.966, 9.327, 22.216], [3.423, 11.074, 19.647], [4.485, 5.813, 19.692], [2.012, 2.228, 20.023], [3.131, 11.078, 21.736], [4.379, 7.576, 23.319], [5.852, 7.576, 21.929], [3.132, 7.58, 21.735], [7.302, 5.836, 19.995], [9.784, 9.21, 19.897], [0.274, 9.327, 23.743], [9.736, 5.836, 19.601], [1.692, 2.466, 16.473], [8.587, 4.094, 19.496], [4.607, 2.263, 19.91], [-0.313, 4.08, 17.758], [0.274, 2.326, 23.743], [1.746, 5.784, 16.44], [5.524, 5.826, 23.741], [2.094, 10.943, 18.029], [9.784, 2.429, 19.705], [2.349, 4.366, 14.396], [4.262, 7.471, 12.539], [7.221, 11.105, 17.842], [-0.047, 3.65, 15.295], [4.592, 7.728, 17.774], [8.735, 9.307, 16.392], [8.411, 6.079, 13.127], [4.166, 2.449, 15.505], [2.152, 4.134, 18.312], [4.473, 9.357, 19.867], [2.531, 7.19, 14.331], [5.922, 9.378, 18.335], [6.062, 5.806, 17.768], [8.497, 0.629, 13.729], [4.43, 3.646, 13.515], [4.622, 3.754, 17.858], [8.609, 11.07, 19.594]]}, "run_times": ["melt and quench of 2 cells with the learned potential PET-MAD, 64 runs (161 atoms): 2,335 to 5,266 s each on 4 vCPUs (AMD EPYC, Intel Xeon).", "r²SCAN relaxation, 128 runs (161 atoms): 110 to 1,275 s each on 16 vCPUs (AMD EPYC, Intel Xeon).", "HSE06 single point, 4 runs (161 atoms): 382 to 676 s each on 16 vCPUs (AMD EPYC)."]}